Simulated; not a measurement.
{"formula": "La6AlSb2", "space_group": "P-62m", "property": "Bader charges", "method": {"name": "r²SCAN+rVV10, with Bader's analysis of the density", "program": "our DFT code", "known_error": "In our tests on over 100 crystals, our DFT code's and VASP's mean charges of an element differed by 0.01 e in the median, and by about 0.3 e at most, in perchlorates, where our DFT code's match a calculation with all the electrons."}, "notes": ["Sites are numbered by element in the order of the structure's list, and are given only where an element's atoms differ by 0.05 e or more.", "A Bader charge is not an oxidation state: in a salt it's usually smaller, and in an alloy it also counts how the atoms share the space.", "Our own script averages the atoms' charges, and gives any maximum of the density on a bond between two like atoms of a non-metal or metalloid to those atoms.", "Electrons between the atoms, as in an electride, count as an atom's unless the density has a maximum there.", "The values leave out spin–orbit coupling.", "The remaining notes are on the crystal's structure and ground state.", "r²SCAN+rVV10 can give a metal moments that are too large, or that the real one lacks, and can choose the wrong order."], "values": {"mean_charges_e": {"La": 0.92, "Al": -1.82, "Sb": -1.86}, "charges_of_unlike_sites_e": {"La1": 1.01, "La2": 0.84}, "mean_basin_volumes_Å3": {"La": 29.8, "Al": 35.4, "Sb": 43.1}}, "structure": {"cell": {"a": 8.663, "c": 4.62}, "sites": [["La", "3f", 0.4125, 0, 0], ["La", "3g", 0.7523, 0, 0.5], ["Al", "1a", 0, 0, 0], ["Sb", "2d", "1/3", "2/3", 0.5]], "relaxed_in": "r²SCAN+rVV10", "starting_structure": "a calculated one from the Alexandria database"}, "ground_state": {"method": "r²SCAN+rVV10", "program": "our DFT code", "energy_above_hull_meV_per_atom": 22, "magnetic_order": "ferromagnetic"}, "run_times": {"this_property": ["Our DFT code, r²SCAN+rVV10 single point with Bader charges (9 atoms, 396 k-points, spin-polarised): 51 s on 16 vCPUs (AMD EPYC)."]}}